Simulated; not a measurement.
{"formula": "USnN", "space_group": "P4/nmm", "property": "orbital make-up of the electronic states", "method": {"name": "r²SCAN, with Löwdin's projections of the states", "program": "our DFT code", "known_error": "In our tests on 61 crystals, our DFT code and VASP agreed within 0.05 eV on a centre and 1 point on a share nine times in ten, but another choice of orbitals often changes a share by 10 to 60% of itself, and typically moves a centre by 0.1 eV, or by 0.3 for an early metal's d and 0.7 for a metal's p."}, "notes": ["Our DFT code projects the states on free atoms' orbitals, made orthogonal by Löwdin's method, and our own script averages over energy, so counts and shares are approximate.", "A shell's centre is the mean energy of the middle 80% of its filled states, over all its element's atoms, and its marks are the means around their 10% and 90% points. Its count includes its share of the bonds, so a formally empty shell has one too.", "What a shell has below the lowest energy that is counted, as in the 2s bands of N, O and F, is left out, so its count can be short.", "Energies are from the Fermi level, and states are counted down to −12 eV, or −17 for Sn 5s. A shell may have gaps between its marks, so its centre is a mean and needn't be a level. Weight in a distant band can pull a mark far out, and the centre too.", "In reality the 5f states of U are much changed by spin–orbit coupling and by correlation, which are left out, so their figures are only a rough guide.", "Densities of states are of both spins, and are converged to about 5%, except beside narrow peaks and in dips. Those at the Fermi level are averaged over about 0.1 eV, so beside a steep edge they take in its tail.", "The rest of the states lies in shells that aren't named, such as most elements' outer s, or in no orbital, as between the atoms. Most metals' empty p shells aren't projected on, so their neighbours' counts and shares take in part of that weight.", "The d shell of U is wide enough to take in part of the neighbours' states, so its weight in the filled states and at the Fermi level can be too high.", "These states are calculated without spin–orbit coupling, which would split Sn 5p.", "The remaining notes are on the crystal's structure and ground state.", "A partly filled 5f shell has several states in r²SCAN, and a calculation can end in one that is up to 0.1 eV per atom above the lowest, with another gap and another ranking of the magnetic orders. In our tests, r²SCAN's volumes for metals with moments on uranium ran from 4% too small to 7% too large. In our tests against measurement, r²SCAN bound U₂N₃ too strongly, by 0.12 to 0.15 eV per atom, though it had UN's formation energy right.", "DFT can miss strong correlation in the 5f bands of uranium, so the real states at the Fermi level may be quite different.", "r²SCAN can give a metal moments that are too large, or that the real one lacks, and can choose the wrong order."], "caution": "The crystal's structure or ground state is in some doubt; see the notes after the results.", "values": {"filled_shells": {"U 6d": {"electrons_per_atom": 2.0, "centre_eV": -3.92, "lower_mark_eV": -6.3, "upper_mark_eV": -0.9}, "U 5f": {"electrons_per_atom": 2.8, "centre_eV": -1.28, "lower_mark_eV": -4.0, "upper_mark_eV": -0.3}, "Sn 5s": {"electrons_per_atom": 1.4, "centre_eV": -6.94, "lower_mark_eV": -9.6, "upper_mark_eV": -3.0}, "Sn 5p": {"electrons_per_atom": 2.5, "centre_eV": -2.43, "lower_mark_eV": -7.0, "upper_mark_eV": -0.6}, "N 2p": {"electrons_per_atom": 3.7, "centre_eV": -4.04, "lower_mark_eV": -5.0, "upper_mark_eV": -2.7}}, "states_at_the_fermi_level_per_eV_per_atom": 0.54, "mean_states_per_eV_per_atom_in_ranges_from_the_fermi_level": {"−1.5 to 0 eV": 0.72, "−0.3 to 0 eV": 0.61, "0 to 0.3 eV": 1.0, "0 to 1.5 eV": 1.48}, "shares_at_the_fermi_level_percent": {"U 5f": 67, "Sn 5p": 17, "U 6d": 11, "Sn 5s": 2, "N 2p": 1, "the rest": 2}, "states_at_the_fermi_level_per_eV_per_atom_of_its_element": {"U 6d": 0.18, "U 5f": 1.08, "Sn 5s": 0.038, "Sn 5p": 0.28, "N 2p": 0.019}}, "structure": {"origin_choice": 2, "cell": {"a": 3.969, "c": 7.832}, "sites": [["U", "2c", 0.25, 0.25, 0.1403], ["Sn", "2c", 0.25, 0.25, 0.5811], ["N", "2a", 0.75, 0.25, 0]], "relaxed_in": "r²SCAN", "starting_structure": "a guess, made by putting other elements into another crystal's structure, and relaxing or resizing it with learned potentials"}, "ground_state": {"method": "r²SCAN", "program": "our DFT code", "energy_above_hull_meV_per_atom": 0, "magnetic_order": "ferromagnetic"}, "notes_on_the_results": {"notes": ["Within 1.5 eV of the Fermi level the density of states, per eV and atom and averaged over about 0.1 eV, is highest (2.71) at +1.35 eV. Within 1.5 eV of the Fermi level it is lowest (0.43) at −1.10 eV.", "The remaining notes are on the crystal's structure and ground state.", "The ground state's moments on uranium are the spins alone, without the orbital moments that spin–orbit coupling brings. The real moments on uranium, and their order, may be quite different, and in many such metals they vanish."]}, "run_times": {"this_property": ["Our DFT code, r²SCAN single point with density of states (6 atoms, 405 k-points, 2,601-point k-mesh for the density of states, spin-polarised): 24 s on 16 vCPUs (Intel Xeon)."]}}